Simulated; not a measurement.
{"formula": "Cs3Nd2ErS6", "space_group": "C2/m", "property": "electric field gradients and quadrupole couplings", "method": {"name": "r²SCAN+rVV10", "program": "our DFT code", "known_error": "In our tests on 74 crystals, 83 quadrupole couplings of various elements lay typically 10% from the measured ones, and within 25% four times in five, though small ones can be far off."}, "notes": ["The gradients are for atoms at rest. Vzz is the tensor's principal value of largest size. A coupling is the size of eQVzz/h, for the isotope's tabulated quadrupole moment Q (Stone, IAEA, INDC(NDS)-0833, 2021). A site's number counts its element's sites in the structure's order.", "Any hyperfine field from the 4f moments of Nd and Er is left out.", "The remaining notes are on the crystal's structure and ground state.", "Nd and Er are calculated as trivalent, with their 4f electrons held in the core, so those moments and levels are left out. Their PAW files are pslibrary's, regenerated with an added f projector that was set by agreement with VASP.", "The gap in r²SCAN+rVV10 is usually too narrow, but the 4f levels that are left out, above all Pr's and Tb's, can really lie inside a wide gap, and make the real one narrower still."], "values": {"sites": {"Cs1": {"Vzz_1e21_V_per_m2": -16.5, "asymmetry": 0.01, "isotope": "133Cs", "quadrupole_coupling_size_MHz": 1.37, "highest_NQR_line_MHz": 0.294}, "Cs2": {"Vzz_1e21_V_per_m2": -16.4, "asymmetry": 0.02, "isotope": "133Cs", "quadrupole_coupling_size_MHz": 1.36, "highest_NQR_line_MHz": 0.291}, "Nd": {"Vzz_1e21_V_per_m2": null}, "Er": {"Vzz_1e21_V_per_m2": null}, "S1": {"Vzz_1e21_V_per_m2": 0.5, "asymmetry": 0.04, "Vzz_axis": "towards a neighbouring Er", "isotope": "33S", "quadrupole_coupling_size_MHz": 0.841, "highest_NQR_line_MHz": 0.421}, "S2": {"Vzz_1e21_V_per_m2": 0.5, "asymmetry": 0.17, "Vzz_axis": "towards a neighbouring Er", "isotope": "33S", "quadrupole_coupling_size_MHz": 0.844, "highest_NQR_line_MHz": 0.424}}}, "structure": {"cell": {"a": 7.176, "b": 12.43, "c": 8.391, "beta": 106.56}, "sites": [["Cs", "2a", 0, 0, 0], ["Cs", "4g", 0, 0.3313, 0], ["Nd", "4h", 0, 0.1665, 0.5], ["Er", "2d", 0, 0.5, 0.5], ["S", "4i", 0.2402, 0, 0.6866], ["S", "8j", 0.223, 0.339, 0.6857]], "relaxed_in": "r²SCAN+rVV10", "starting_structure": "a calculated one from the Alexandria database"}, "ground_state": {"method": "r²SCAN+rVV10", "program": "our DFT code", "energy_above_hull_meV_per_atom": 8, "magnetic_order_without_4f_moments": "none"}, "notes_on_the_results": {"notes": ["In 10²¹ V/m², Vzz comes out as +5.7 (asymmetry 0.04) at Nd and +3.19 (asymmetry 0.08) at Er. That isn't given as a value, since the 4f electrons are frozen as a round shell, which leaves out their own gradient.", "By Löwdin's projections, S1's p orbital along the axis of Vzz holds 1.60 electrons, and the two across it 1.60 each on average; S2's p orbital along the axis of Vzz holds 1.60 electrons, and the two across it 1.60 each on average. These counts move charge from anions to cations, so they compare only between sites with like neighbours, and to about 0.03 electron. In our tests an imbalance of under 0.2 electron followed the gradient poorly."]}, "run_times": {"this_property": ["Our DFT code, r²SCAN+rVV10 single point with electric field gradients (12 atoms, 108 k-points): 6 s on 16 vCPUs (AMD EPYC).", "Our DFT code, r²SCAN+rVV10 single point (12 atoms, 108 k-points): 7 s on 16 vCPUs (AMD EPYC).", "Together these used 3.5 vCPU-minutes."]}}